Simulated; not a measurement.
{"formula": "Ca2CuNSe", "space_group": "P4/mmm", "property": "dielectric response", "method": {"name": "r²SCAN perturbation theory, at 0 K", "program": "dft", "known_error": "In our tests against measurements, in r²SCAN, electronic permittivities over 5, in transition metals' compounds, were typically 16% too high (12 crystals), and static ones under 20 in those compounds were 13% off (10, mostly measured at room temperature)."}, "notes": ["In our tests on crystals that have gaps under 1.5 eV and no Pb or Bi, the electronic permittivity was up to 40% off.", "Our six compounds of Cu had electronic permittivities 15 to 38% too high.", "The indices and the reflectance, at normal incidence, hold well below the gap and above the vibrations, and the polarisability is by Clausius and Mossotti's relation. A single permittivity is a mean over directions, and the single index and the reflectance follow from the mean electronic permittivity. The principal indices are listed lowest first, and the birefringence is their spread.", "Tensors have x along a and y in the plane of a and b, and a Born tensor is that of the atom at its site's listed position, with a row for each direction of the field.", "The listed frequencies are harmonic, at Γ and transverse, with each degenerate set given once. Stability away from Γ wasn't calculated.", "The remaining notes are on the crystal's structure and ground state.", "r²SCAN puts Cu's and Ag's filled d levels too high, so such a compound's gap is typically 0.6 to 1.1 eV too narrow, and can close."], "caution": "Some of these results are doubtful; see the notes after them.", "structure": {"cell": {"a": 4.934, "c": 3.751}, "sites": [["Ca", "2e", 0, 0.5, 0.5], ["Cu", "1a", 0, 0, 0], ["N", "1b", 0, 0, 0.5], ["Se", "1c", 0.5, 0.5, 0]], "relaxed_in": "r²SCAN", "starting_structure": "a calculated one from the Alexandria database"}, "values": {"static_permittivity": 18.3, "electronic_permittivity": 7.37, "ionic_permittivity": 10.9, "refractive_index": 2.72, "principal_refractive_indices": [2.654, 2.654, 2.835], "birefringence": 0.181, "reflectance_below_the_gap": 0.213, "electronic_polarisability_Å3_per_formula_unit": 14.8, "static_permittivity_tensor": [[17.7, 0, 0], [0, 17.7, 0], [0, 0, 19.5]], "electronic_permittivity_tensor": [[7.04, 0, 0], [0, 7.04, 0], [0, 0, 8.04]], "born_charges_e": [{"site": "Ca", "mean": 2.62, "tensor": [[2.55, 0, 0], [0, 2.86, 0], [0, 0, 2.45]]}, {"site": "Cu", "mean": 0.33, "tensor": [[-0.5, 0, 0], [0, -0.5, 0], [0, 0, 1.99]]}, {"site": "N", "mean": -2.9, "tensor": [[-2.22, 0, 0], [0, -2.22, 0], [0, 0, -4.27]]}, {"site": "Se", "mean": -2.67, "tensor": [[-2.7, 0, 0], [0, -2.7, 0], [0, 0, -2.62]]}], "infrared_active_frequencies_cm-1": [104, 112, 143, 167, 213, 293, 666], "permittivity_that_each_adds": [0.26, 0.51, 4.33, 2.79, 0.4, 2.13, 0.52], "other_optical_frequencies_cm-1": [102], "highest_polar_longitudinal_frequency_cm-1": 732}, "ground_state": {"method": "r²SCAN", "program": "dft", "energy_above_hull_meV_per_atom": 83, "magnetic_order": "none"}, "notes_on_the_results": {"notes": ["The k-mesh may be coarse for the vibrations. It wasn't refined further, since a small error in their forces would change the static permittivity by under 4%.", "The least direct gap is only 1.33 eV in r²SCAN, whose gaps are usually too narrow, so the electronic permittivity and the figures that grow with it may be too large. In our tests r²SCAN's ε∞ was 7% above measurement in GaAs, but 29% in Cu₂O, whose band edge has d states.", "Of the 10.9 that the ions add to the mean permittivity, 4.33 comes from the vibration at 143 cm⁻¹ (kinetic energy 55% Ca and 33% Se), 2.79 from that at 167 cm⁻¹ (63% Ca and 25% Cu) and 2.13 from that at 293 cm⁻¹ (72% N and 28% Ca). The lowest vibration that adds 0.1 or more is at 104 cm⁻¹ (60% Cu and 33% Se), and adds 0.26. The polar vibrations' mean frequency, weighted by what each adds and taken over inverse squares, is 163 cm⁻¹.", "The lowest optical vibration's kinetic energy is 100% Ca, and the highest one's 83% N and 17% Cu.", "The structure's symmetry forbids piezoelectricity."]}, "run_times": {"this_property": ["r²SCAN DFPT Γ-point phonons, permittivity and Born charges with their ground state (5 atoms, 250 k-points, further k-points of its own for the field's response): 24 s on 16 vCPUs (Intel Xeon)."]}}